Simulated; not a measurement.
{"formula": "Li3Ir2H9", "space_group": "P6_3/mmc", "property": "Mössbauer parameters", "of": {"nucleus": "193Ir"}, "method": {"name": "r²SCAN", "program": "dft", "known_error": "These runs use's own PAW data, which differ from the ground state's."}, "notes": ["Spin–orbit coupling is left out, which can move the gradients at and beside Ir. In our tests it moved some heavy elements' by next to nothing, and Bi's in Bi₂Se₃ by over half.", "The remaining notes are on the crystal's structure and ground state.", "The gap in r²SCAN is typically 20 to 30% too narrow, by our tests."], "structure": {"cell": {"a": 4.638, "c": 12.928}, "sites": [["Li", "2b", 0, 0, 0.25], ["Li", "4f", "1/3", "2/3", 0.0684], ["Ir", "4f", "1/3", "2/3", 0.6533], ["H", "6h", 0.4991, 0.9982, 0.25], ["H", "12k", 0.1827, 0.3654, 0.5723]], "relaxed_in": "r²SCAN", "starting_structure": "a calculated one from the Alexandria database"}, "values": {"sites": {"Ir": {"isomer_shift_mm_per_s": 0.67, "quadrupole_splitting_mm_per_s": -3.38, "Vzz_1e21_V_per_m2": -21.9, "asymmetry": 0, "Vzz_axis": "along c"}}}, "ground_state": {"method": "r²SCAN", "program": "dft", "energy_above_hull_meV_per_atom": 31, "magnetic_order": "none"}, "notes_on_the_results": {"notes": ["The parameters are for atoms at rest. Velocities are for the γ ray of 73 keV. The splitting has the sign of eQVzz, for the ground level's tabulated quadrupole moment Q of +751 mb (Stone, IAEA, INDC(NDS)-0833, 2021).", "By Löwdin's projections in the DFT code, Ir's d orbitals hold 8.12 electrons, and dxy + dx²−y² − (dxz + dyz)/2 − dz² is +0.35, with z along the axis of Vzz. These counts move charge from anions to cations, so they compare only between sites with like neighbours, and to about 0.03 electron. A positive imbalance makes Vzz more positive, but uneven p orbitals, which aren't counted, often outweigh it.", "The isomer shift is against Ir metal, from the density at the nucleus by a straight line that is fitted to the measured shifts of 7 sites. So few sites make the known error itself unsure, and five of them are complex ions, which we calculated in salts of our own choice."]}, "run_times": {"this_property": ["r²SCAN single point with electric field gradients (28 atoms, 192 k-points): 11 s on 4 vCPUs (Intel Xeon).", "r²SCAN single point (28 atoms, 192 k-points): 8 s on 4 vCPUs (Intel Xeon).", "Together these used 76 vCPU-seconds."]}}